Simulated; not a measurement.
{"film": "amorphous Ga–Zn oxide (Ga:Zn = 2:1)", "defect": "one added H", "method": "Plane-wave PAW DFT in VASP 6.6.1, with the potentials In_d, Ga_d_GW, Zn, O and H, at 450 eV, in a periodic amorphous cell of about 72 metal atoms, made self-consistent at the one k-point (¼, ¼, ¼). Each run begins with a rough one in PBEsol, which in a charged cell gives a BRMIX warning, as it starts from neutral atoms. Every run is a single point at a structure that r²SCAN relaxed in our DFT code, in a cell that a learned potential had quenched. A defect's structure is a minimum from a search about one site. It needn't be the lowest there, nor its charge the stable one. The cell has one defect for about 100 O, and a uniform background cancels any charge. Its O are matched to the perfect film's by the least movement, which also names any vacant site, and a distance from the defect is from the nearest of that site and its H. r²SCAN and LAK are meta-GGAs, and HSE06 is a screened hybrid. A shift is a core electron's binding energy, as XPS sees it, less its element's mean in the perfect cell. An initial-state shift has no hole, and is that of the depth of r²SCAN's 1s level, for the metals too. A shift with the hole comes from the cost in total energy of taking an electron from one atom's O 1s, In 3d, Ga 2p or Zn 2p shell and out of the cell, while the valence electrons relax, without spin, and the atoms and the other core electrons are held. That cost less the 1s level's depth is set against its mean over eight O, or two atoms of that metal, drawn at random from the perfect cell, and the difference is added to the initial-state shift. A defect's cell is aligned with the perfect one on the levels of the half of the atoms that lie furthest from the defect. The atoms described are any hydroxyl's O, the nearest metal to any H on metal and, where electrons are trapped, the nearby metal or pair of metals whose spheres gain most s electrons in r²SCAN. Beside an H, those must also match the metals that hold the electrons in our DFT code. If that leaves no O or no metal, the most changed one is added, which is that within 4 Å whose 1s level the defect moves most, up or down. In, Ga and Zn count as bonded to O within 2.65, 2.35 and 2.5 Å, and to H within 2.45, 2.2 and 2.25, and H to O within 1.3.", "film's_making": "The film is modelled by 8 cubic, periodic and stoichiometric cells of 168 atoms, with no surface and no hydrogen of their own. A learned potential cooled each from a melt, at 10 K/ps from 1,900 to 700 K, at no pressure. r²SCAN relaxed the cells to zero pressure, though a cube keeps a shear stress of about 1 GPa, and aged them: it put a vacancy (neutral, and +2) or a proton at each O, or a hydride beside each metal atom, relaxed, undid that and relaxed again, and kept any form that was over 0.04 eV lower with no O–O or metal–metal bond. A wider search can still find lower ones. A sputtered or ALD film isn't made so, and its structure may differ.", "known_errors": "An initial-state shift can have the wrong sign beside a defect: in our first 450 or so defects, r²SCAN's hole added 0.4 to 1.0 eV at a hydroxyl, and took 0.3 to 1.0 eV from a metal with trapped electrons, 0.2 ± 0.1 from a hydride's metal and 0.1 ± 0.2 from an O beside a vacancy. Beside a charged defect that was alone, with no free carriers, the shifts would be roughly 0.2 eV higher for each positive charge and lower for each negative one, which can be 100% of them, and that isn't added. The few drawn atoms leave the zero of the shifts with a hole unsure by about 0.04 eV, or 8% of a shift of 0.5 eV. In five defects' cells, a cutoff of 600 eV or four k-points moved r²SCAN's shifts by at most 0.01 eV, or 2% of their mean size. Between gases, such shifts were within about 5% of those of PySCF with all electrons, though each metal had only two or three gases. No larger cell was tried, and no second code has repeated a film.", "lab_check": "Against hydroxyls' measured O 1s shifts in eight crystalline hydroxides and oxyhydroxides, r²SCAN's were 14% (0.16 eV) off on average, mostly too small, which passes our bar of 25%. LAK's and HSE06's were 12% off. In amorphous InGaZnO₄, ZnGa₂O₄ and ZnAl₂O₄, seven separations of O 1s from a metal's line, less the same in that metal's own oxide, were 92% (0.23 eV) off in r²SCAN, which misses that bar, though the sources themselves scatter by 0.1 to 0.3 eV. The shifts of metal–metal bonds in GaSe and InSe had the right sign and were 33% too small, but are too few for a test. No shift at a vacancy or a hydride was checked.", "series": "XPS shifts: added H atoms in amorphous Ga–Zn oxide (Ga:Zn = 2:1)", "cell": {"name": "cell 3, site 103", "atoms_with_no_defect": "Ga48 Zn24 O96", "side_Å": 12.69, "film's_density_g/cm³": 5.08}, "charge": "+1", "hydrogen_is": "a hydroxyl", "atoms_within_4_Å_of_the_defect_or_described_below,_by_their_numbers_in_this_cell,_xyz_in_Å": "H 168: 0.00 0.00 0.00; O 88: 0.15 -0.98 0.08; O 99: -0.79 1.47 0.22; Ga 11: -1.53 -1.69 -0.12; Ga 43: 0.45 1.77 1.55; Ga 30: 1.79 -1.74 0.72; O 165: 2.12 0.87 1.43; O 117: -0.27 0.47 2.85; O 161: 2.72 -0.86 -0.77; O 141: -2.23 -1.20 -1.78; O 96: -2.57 -1.51 1.34; Ga 33: 3.25 0.74 -0.02; Ga 26: -1.65 2.86 -0.55; O 77: 1.37 -2.10 2.49; O 91: 0.88 2.27 -2.60; O 133: 1.15 3.36 0.42; O 85: -1.03 -3.44 -0.59; O 163: 0.97 -2.24 -2.70; Ga 46: 0.41 -1.04 3.58; Zn 61: -3.51 0.28 -1.39; Ga 47: 1.79 3.24 -1.28; Ga 25: 2.63 -1.49 -2.53; O 155: -2.96 2.11 -1.61", "atoms": [{"line": "O 1s of atom 88", "is": "a hydroxyl's O", "neighbours_(and_how_many_O_each_metal_has)": "Ga at 1.84 Å (4 O), Ga at 1.92 Å (5 O); H at 0.993 Å", "from_the_defect_Å": 0.99, "in_the_perfect_film": "Ga at 1.82 Å (4 O), Ga at 1.87 Å (5 O), Ga at 1.92 Å (4 O)", "moved_from_there_Å": 0.3, "initial-state_shift_in_r²SCAN_eV": 0.52, "of_which_the_change_from_the_perfect_film_eV": 0.57, "shift_with_the_hole_eV": {"r²SCAN": 1.22, "LAK": 1.32, "HSE06": 1.24}}, {"line": "Ga 2p of atom 11", "is": "the most changed metal within 4 Å", "neighbours": "O at 1.80, 1.84, 1.87 and 1.88 Å; nearest metal Ga at 2.93 Å", "from_the_defect_Å": 2.28, "in_the_perfect_film": "O at 1.81, 1.82, 1.87 and 1.87 Å; nearest metal Zn at 2.86 Å", "moved_from_there_Å": 0.23, "initial-state_shift_in_r²SCAN_eV": 0.06, "of_which_the_change_from_the_perfect_film_eV": 0.22, "shift_with_the_hole_eV": {"r²SCAN": 0.09, "LAK": 0.08, "HSE06": 0.09}}], "other_atoms_within_4_Å": {"columns": "the atom (and its neighbours), its distance from the defect in Å, its initial-state shift in r²SCAN, and the change in that from the perfect film, in eV", "rows": ["O 99 (Ga2, was Ga2Zn) 1.68 -0.56 -0.19", "Ga 43 (5 O, was 4 O) 2.40 -0.02 0.07", "Ga 30 (5 O) 2.60 0.18 0.14", "O 165 (Ga2Zn) 2.71 0.30 0.03", "O 117 (Ga2Zn) 2.90 -0.37 -0.24", "O 161 (Ga3, was Ga3Zn) 2.96 0.34 0.10", "O 141 (GaZn3) 3.09 0.43 0.11", "O 96 (Ga2Zn, was Ga2) 3.27 -0.47 0.28", "Ga 33 (4 O) 3.33 0.29 0.01", "Ga 26 (4 O, was 5 O) 3.35 -0.09 0.09", "O 77 (Ga2Zn) 3.53 -0.09 0.10", "O 91 (Ga2Zn) 3.56 0.45 0.03", "O 133 (Ga2Zn) 3.57 -0.10 -0.12", "O 85 (Ga3) 3.64 0.51 -0.03", "O 163 (Ga3) 3.64 0.05 -0.06", "Ga 46 (4 O) 3.76 0.04 0.02", "Zn 61 (4 O) 3.78 -0.18 0.15", "Ga 47 (4 O) 3.92 -0.09 -0.01", "Ga 25 (4 O) 3.94 0.11 -0.04", "O 155 (Ga2Zn) 3.97 -0.08 0.49"]}, "initial-state_shifts_in_r²SCAN_of_the_cell's_95_O_other_than_a_hydroxyl's": {"mean_change_from_the_perfect_film_of_the_12_within_4_Å_eV": 0.04, "greatest_eV": {"here": 1.13, "at_the_same_sites_in_the_perfect_film": 1.07}, "number_over_+0.8_eV": {"here": 4, "at_the_same_sites_in_the_perfect_film": 4}}, "rough_addition_to_the_shifts_beside_the_defect_if_it_were_alone,_with_no_background_or_free_carriers,_as_a_point_charge_in_the_film's_calculated_static_permittivity_eV": 0.25, "mean_seconds_for_one_hole_on_16_vCPUs,_with_the_last_two_starting_from_r²SCAN's_orbitals": {"the start in PBEsol": 406, "r²SCAN": 384, "LAK": 464, "HSE06": 3510}, "run_times": ["r²SCAN ground state, with core levels and field gradients, in VASP, 2 runs (168 to 169 atoms): 463 to 660 s each on 16 vCPUs (Intel Xeon).", "single points with a core hole in r²SCAN, then LAK, then HSE06, in VASP, 2 runs (169 atoms): 4,732 to 4,799 s each on 16 vCPUs (AMD EPYC, Intel Xeon).", "LAK ground state, with core levels and field gradients, in VASP (169 atoms): 438 s on 16 vCPUs (Intel Xeon).", "HSE06 ground state, with core levels and field gradients, in VASP (169 atoms): 3,199 s on 16 vCPUs (AMD EPYC)."]}